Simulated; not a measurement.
{"formula": "Zr4CuP", "space_group": "P4/mcc", "property": "plasma frequency and Fermi velocity", "method": {"name": "r²SCAN", "program": "The DFT code and BoltzTraP2 26.3.1", "known_error": "In our tests on 28 metals, its plasma frequencies missed the measured ones by 13% in the median and were mostly too high, most of all in the magnets Fe and FeSn, at 1.7 and 2.6 times the measured."}, "notes": ["BoltzTraP2 interpolated the bands from 1504 irreducible k-points. The sums over the Fermi surface are at 300 K, without spin–orbit coupling. The plasma frequency is Drude's, unscreened. All electrons are taken to have one mean free path λ, which isn't calculated. Correlations that make electrons heavier are left out."], "values": {"plasma_frequency_eV": 3.0, "rms_fermi_velocity_1e5_m_per_s": 2.94, "resistivity_times_mean_free_path_1e-16_ohm_m2": 18.0, "lowest_plasma_frequency_eV": 2.56, "highest_plasma_frequency_eV": 3.73, "resistivity_times_mean_free_path_along_best_axis_1e-16_ohm_m2": 13.1, "resistivity_times_mean_free_path_along_worst_axis_1e-16_ohm_m2": 22.0}, "structure": {"cell": {"a": 6.499, "c": 5.356}, "sites": [["Zr", "8m", 0.1599, 0.3466, 0], ["Cu", "2a", 0, 0, 0.25], ["P", "2c", 0.5, 0.5, 0.25]], "relaxed_in": "r²SCAN", "starting_structure": "a calculated one from the Materials Project"}, "ground_state": {"method": "r²SCAN", "program": "dft", "energy_above_hull_meV_per_atom": 65, "magnetic_order": "none"}, "notes_on_the_results": {"notes": ["The plasma frequency is 2.56 eV in the ab plane and 3.73 along c, with a root mean square of 3.00.", "The resistivity times λ is 22.0 × 10⁻¹⁶ Ω m² in the ab plane and 13.1 along c, with a harmonic mean of 18.0."]}, "run_times": {"this_property": ["r²SCAN single point with band energies (12 atoms, 180 k-points, bands at 42 k-points): 11 s on 4 vCPUs (AMD EPYC).", "r²SCAN single point with band energies, 9 runs (12 atoms, 180 k-points): from 9 s (bands at 100 k-points) to 49 s (bands at 752 k-points) on 16 vCPUs (AMD EPYC), summing to 3.6 min.", "BoltzTraP2, band interpolation and Boltzmann transport, 5 runs (12 atoms, 9 bands): from 3 s (42 irreducible k-points) to 18 s (1,504 irreducible k-points) on 4 vCPUs (AMD EPYC), summing to 36 s.", "Together these used 61 vCPU-minutes."]}}